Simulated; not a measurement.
{"series": "Responses to fields and strains: Hf0.5Zr0.5O2 with 2 Ce on cation sites, in a cell of 32 formula units, as a (111) film", "what_changes": "the strain", "about": "These values are gathered from the members' own records, and the series may have further members that aren't given here. A pair of members is compared in the methods that have both. The methods disagree on it if two put it in opposite orders, each by more than any stated margin, and it's otherwise too close to tell if one is within that margin. Signs are counted likewise. A percentage is null where the mean size is within the margin. Agreement between methods doesn't show that they're right.", "quantities": [{"quantity": "the polar phase's static permittivity normal to the film", "methods_and_checks": ["DFT, for one domain at 0 K, from structures that the learned potential PET-MAD proposed. Each functional has its own relaxations. Against measurements, the static permittivity of stress-free cells in r²SCAN+rVV10 had errors of −31 to +145% (8 values) in HfO2 and its alloys and −11 to +27% (6 values) in ZrO2 and its alloys."], "members": [{"member": "-3%", "r²SCAN+rVV10": 25.0, "r²SCAN": 26.0, "PBEsol": 26.6, "LDA": 24.9}, {"member": "-2%", "r²SCAN+rVV10": 24.5, "r²SCAN": 25.4, "PBEsol": 26.0, "LDA": 24.4}, {"member": "-1%", "r²SCAN+rVV10": 24.3, "r²SCAN": 25.1, "PBEsol": 25.7, "LDA": 24.2}, {"member": "0%", "r²SCAN+rVV10": 24.3, "r²SCAN": 25.1, "PBEsol": 25.7, "LDA": 24.2}, {"member": "1%", "r²SCAN+rVV10": 24.6, "r²SCAN": 25.5, "PBEsol": 26.0, "LDA": 24.4}, {"member": "2%", "r²SCAN+rVV10": 25.3, "r²SCAN": 26.4, "PBEsol": 26.8, "LDA": 25.1}, {"member": "3%", "r²SCAN+rVV10": 27.8, "r²SCAN": 30.0, "PBEsol": 29.6, "LDA": 27.4}], "agreement": {"margin": 0.3, "all methods": {"on_each_member's_sign": {"agree": 7, "disagree": 0}, "on_each_pair's_order": {"agree": 14, "disagree": 0, "too_close_to_tell": 7}}, "r²SCAN against r²SCAN+rVV10": {"on_each_member's_sign": {"agree": 7, "disagree": 0}, "on_each_pair's_order": {"agree": 14, "disagree": 0, "too_close_to_tell": 7}, "mean_difference": 1.1, "mean_absolute_difference_as_percent_of_the_mean_size": 4.4, "mean_absolute_difference_in_changes_between_members_as_percent_of_their_mean_size": 37.7}, "PBEsol against r²SCAN+rVV10": {"on_each_member's_sign": {"agree": 7, "disagree": 0}, "on_each_pair's_order": {"agree": 14, "disagree": 0, "too_close_to_tell": 7}, "mean_difference": 1.51, "mean_absolute_difference_as_percent_of_the_mean_size": 6.0, "mean_absolute_difference_in_changes_between_members_as_percent_of_their_mean_size": 13.1}, "LDA against r²SCAN+rVV10": {"on_each_member's_sign": {"agree": 7, "disagree": 0}, "on_each_pair's_order": {"agree": 14, "disagree": 0, "too_close_to_tell": 7}, "mean_difference": -0.171, "mean_absolute_difference_as_percent_of_the_mean_size": 0.7, "mean_absolute_difference_in_changes_between_members_as_percent_of_their_mean_size": 9.2}}}, {"quantity": "the polar phase's e33, in C/m²", "methods_and_checks": ["DFT, for one domain at 0 K, from structures that the learned potential PET-MAD proposed. Each functional has its own relaxations. Signs are for an axis along the polarisation, as counted from the fluorite structure. This quantity wasn't checked against measurements in HfO2 or ZrO2."], "members": [{"member": "-3%", "r²SCAN+rVV10": -2.42, "r²SCAN": -2.12, "PBEsol": -2.31, "LDA": -2.69}, {"member": "-2%", "r²SCAN+rVV10": -1.99, "r²SCAN": -1.73, "PBEsol": -1.88, "LDA": -2.17}, {"member": "-1%", "r²SCAN+rVV10": -1.72, "r²SCAN": -1.51, "PBEsol": -1.62, "LDA": -1.86}, {"member": "0%", "r²SCAN+rVV10": -1.56, "r²SCAN": -1.39, "PBEsol": -1.46, "LDA": -1.65}, {"member": "1%", "r²SCAN+rVV10": -1.48, "r²SCAN": -1.36, "PBEsol": -1.38, "LDA": -1.52}, {"member": "2%", "r²SCAN+rVV10": -1.53, "r²SCAN": -1.52, "PBEsol": -1.44, "LDA": -1.49}, {"member": "3%", "r²SCAN+rVV10": -1.94, "r²SCAN": -2.47, "PBEsol": -1.87, "LDA": -1.69}], "agreement": {"margin": 0.015, "all methods": {"on_each_member's_sign": {"agree": 7, "disagree": 0}, "on_each_pair's_order": {"agree": 15, "disagree": 5, "too_close_to_tell": 1}}, "r²SCAN against r²SCAN+rVV10": {"on_each_member's_sign": {"agree": 7, "disagree": 0}, "on_each_pair's_order": {"agree": 17, "disagree": 3, "too_close_to_tell": 1}, "mean_difference": 0.0771, "mean_absolute_difference_as_percent_of_the_mean_size": 12.7, "mean_absolute_difference_in_changes_between_members_as_percent_of_their_mean_size": 74.8}, "PBEsol against r²SCAN+rVV10": {"on_each_member's_sign": {"agree": 7, "disagree": 0}, "on_each_pair's_order": {"agree": 20, "disagree": 0, "too_close_to_tell": 1}, "mean_difference": 0.0971, "mean_absolute_difference_as_percent_of_the_mean_size": 5.4, "mean_absolute_difference_in_changes_between_members_as_percent_of_their_mean_size": 3.9}, "LDA against r²SCAN+rVV10": {"on_each_member's_sign": {"agree": 7, "disagree": 0}, "on_each_pair's_order": {"agree": 19, "disagree": 2}, "mean_difference": -0.0614, "mean_absolute_difference_as_percent_of_the_mean_size": 8.0, "mean_absolute_difference_in_changes_between_members_as_percent_of_their_mean_size": 51.0}}}, {"quantity": "the polar phase's d33 with its plane clamped, in pm/V", "methods_and_checks": ["DFT, for one domain at 0 K, from structures that the learned potential PET-MAD proposed. Each functional has its own relaxations. Signs are for an axis along the polarisation, as counted from the fluorite structure. This quantity wasn't checked against measurements in HfO2 or ZrO2."], "members": [{"member": "-3%", "r²SCAN+rVV10": -5.02, "r²SCAN": -5.72, "PBEsol": -5.14, "LDA": -4.53}, {"member": "-2%", "r²SCAN+rVV10": -3.81, "r²SCAN": -4.18, "PBEsol": -3.77, "LDA": -3.32}, {"member": "-1%", "r²SCAN+rVV10": -3.13, "r²SCAN": -3.41, "PBEsol": -3.03, "LDA": -2.64}, {"member": "0%", "r²SCAN+rVV10": -2.64, "r²SCAN": -2.91, "PBEsol": -2.49, "LDA": -2.12}, {"member": "1%", "r²SCAN+rVV10": -2.22, "r²SCAN": -2.49, "PBEsol": -2.01, "LDA": -1.61}, {"member": "2%", "r²SCAN+rVV10": -1.71, "r²SCAN": -2.0, "PBEsol": -1.4, "LDA": -0.97}, {"member": "3%", "r²SCAN+rVV10": -0.57, "r²SCAN": -0.72, "PBEsol": 0.04, "LDA": 0.47}], "agreement": {"margin": 0.05, "all methods": {"on_each_member's_sign": {"agree": 6, "disagree": 1}, "on_each_pair's_order": {"agree": 21, "disagree": 0}}, "r²SCAN against r²SCAN+rVV10": {"on_each_member's_sign": {"agree": 7, "disagree": 0}, "on_each_pair's_order": {"agree": 21, "disagree": 0}, "mean_difference": -0.333, "mean_absolute_difference_as_percent_of_the_mean_size": 12.2, "mean_absolute_difference_in_changes_between_members_as_percent_of_their_mean_size": 10.1}, "PBEsol against r²SCAN+rVV10": {"on_each_member's_sign": {"agree": 6, "disagree": 0, "too_close_to_tell": 1}, "on_each_pair's_order": {"agree": 21, "disagree": 0}, "mean_difference": 0.186, "mean_absolute_difference_as_percent_of_the_mean_size": 8.1, "mean_absolute_difference_in_changes_between_members_as_percent_of_their_mean_size": 15.4}, "LDA against r²SCAN+rVV10": {"on_each_member's_sign": {"agree": 6, "disagree": 1}, "on_each_pair's_order": {"agree": 21, "disagree": 0}, "mean_difference": 0.626, "mean_absolute_difference_as_percent_of_the_mean_size": 22.9, "mean_absolute_difference_in_changes_between_members_as_percent_of_their_mean_size": 12.3}}}, {"quantity": "the tetragonal phase's static permittivity normal to the film, with its fourfold axis at about 55° to the film's normal", "methods_and_checks": ["DFT, for one domain at 0 K, from structures that the learned potential PET-MAD proposed. Each functional has its own relaxations. Against measurements, the static permittivity of stress-free cells in r²SCAN+rVV10 had errors of −31 to +145% (8 values) in HfO2 and its alloys and −11 to +27% (6 values) in ZrO2 and its alloys."], "members": [{"member": "-2%", "note": "In every method the tetragonal cell has distorted with the cell's own period, and only 3 to 20% of the Hf and Zr that could have eight bonds keep them. That can halve its permittivity.", "r²SCAN+rVV10": 24.3, "r²SCAN": 24.4, "PBEsol": 24.6, "LDA": 28.6}, {"member": "-1%", "r²SCAN+rVV10": 120.0, "r²SCAN": 2042.9, "PBEsol": 112.1, "LDA": 57.9}, {"member": "0%", "r²SCAN+rVV10": 66.0, "r²SCAN": 88.5, "PBEsol": 65.9, "LDA": 46.5}, {"member": "1%", "note": "In r²SCAN the tetragonal cell has distorted with the cell's own period, and only 50% of the Hf and Zr that could have eight bonds keep them. That can halve its permittivity. The other methods are in a less distorted form. The tetragonal phase's atoms moved further after its cell was relaxed, which leaves a stress of 0.3 GPa in r²SCAN.", "r²SCAN+rVV10": 43.8, "r²SCAN": 37.8, "PBEsol": 44.9, "LDA": 37.9}, {"member": "2%", "note": "In every method the tetragonal cell has distorted with the cell's own period, and only 10 to 23% of the Hf and Zr that could have eight bonds keep them. That can halve its permittivity.", "r²SCAN+rVV10": 26.1, "r²SCAN": 27.2, "PBEsol": 27.7, "LDA": 26.2}, {"member": "3%", "note": "In every method the tetragonal cell has distorted with the cell's own period, and only 7% of the Hf and Zr that could have eight bonds keep them. That can halve its permittivity.", "r²SCAN+rVV10": 24.4, "r²SCAN": 25.3, "PBEsol": 25.9, "LDA": 24.2}], "agreement": {"margin": 0.6, "all methods": {"on_each_member's_sign": {"agree": 6, "disagree": 0}, "on_each_pair's_order": {"agree": 13, "disagree": 2}}, "r²SCAN against r²SCAN+rVV10": {"on_each_member's_sign": {"agree": 6, "disagree": 0}, "on_each_pair's_order": {"agree": 14, "disagree": 0, "too_close_to_tell": 1}, "mean_difference": 324.0, "mean_absolute_difference_as_percent_of_the_mean_size": 641.3, "mean_absolute_difference_in_changes_between_members_as_percent_of_their_mean_size": 1563.9}, "PBEsol against r²SCAN+rVV10": {"on_each_member's_sign": {"agree": 6, "disagree": 0}, "on_each_pair's_order": {"agree": 14, "disagree": 0, "too_close_to_tell": 1}, "mean_difference": -0.583, "mean_absolute_difference_as_percent_of_the_mean_size": 4.1, "mean_absolute_difference_in_changes_between_members_as_percent_of_their_mean_size": 8.6}, "LDA against r²SCAN+rVV10": {"on_each_member's_sign": {"agree": 6, "disagree": 0}, "on_each_pair's_order": {"agree": 13, "disagree": 1, "too_close_to_tell": 1}, "mean_difference": -13.9, "mean_absolute_difference_as_percent_of_the_mean_size": 30.2, "mean_absolute_difference_in_changes_between_members_as_percent_of_their_mean_size": 63.8}}}, {"quantity": "the monoclinic phase's static permittivity normal to the film, with its long axis (when stress-free) at about 55° to the film's normal, its twofold axis at about 55° to the film's normal and the normal within its acute angle", "methods_and_checks": ["DFT, for one domain at 0 K, from structures that the learned potential PET-MAD proposed. Each functional has its own relaxations. Against measurements, the static permittivity of stress-free cells in r²SCAN+rVV10 had errors of −31 to +145% (8 values) in HfO2 and its alloys and −11 to +27% (6 values) in ZrO2 and its alloys."], "members": [{"member": "-1%", "note": "In every method the monoclinic cell lies 36 to 42% of the way from the pure phase to the tetragonal phase, so its permittivity can be far from an undistorted one's.", "r²SCAN+rVV10": 25.2, "r²SCAN": 24.6, "PBEsol": 25.4}, {"member": "0%", "note": "In every method the monoclinic cell lies 34 to 39% of the way from the pure phase to the tetragonal phase, so its permittivity can be far from an undistorted one's.", "r²SCAN+rVV10": 27.4, "r²SCAN": 24.8, "PBEsol": 27.1}], "agreement": {"margin": 0.2, "all methods": {"on_each_member's_sign": {"agree": 2, "disagree": 0}, "on_each_pair's_order": {"agree": 0, "disagree": 0, "too_close_to_tell": 1}}, "r²SCAN against r²SCAN+rVV10": {"on_each_member's_sign": {"agree": 2, "disagree": 0}, "on_each_pair's_order": {"agree": 0, "disagree": 0, "too_close_to_tell": 1}, "mean_difference": -1.6, "mean_absolute_difference_as_percent_of_the_mean_size": 6.1, "mean_absolute_difference_in_changes_between_members_as_percent_of_their_mean_size": 90.9}, "PBEsol against r²SCAN+rVV10": {"on_each_member's_sign": {"agree": 2, "disagree": 0}, "on_each_pair's_order": {"agree": 1, "disagree": 0}, "mean_difference": -0.05, "mean_absolute_difference_as_percent_of_the_mean_size": 1.0, "mean_absolute_difference_in_changes_between_members_as_percent_of_their_mean_size": 22.7}}}, {"quantity": "the monoclinic phase's static permittivity normal to the film, with its long axis (when stress-free) at about 55° to the film's normal, its twofold axis at about 55° to the film's normal and the normal within its obtuse angle", "methods_and_checks": ["DFT, for one domain at 0 K, from structures that the learned potential PET-MAD proposed. Each functional has its own relaxations. Against measurements, the static permittivity of stress-free cells in r²SCAN+rVV10 had errors of −31 to +145% (8 values) in HfO2 and its alloys and −11 to +27% (6 values) in ZrO2 and its alloys."], "members": [{"member": "1%", "r²SCAN+rVV10": 22.2, "r²SCAN": 22.6, "PBEsol": 23.0, "LDA": 21.7}, {"member": "2%", "r²SCAN+rVV10": 21.7, "r²SCAN": 22.1, "PBEsol": 22.5, "LDA": 21.3}, {"member": "3%", "r²SCAN+rVV10": 21.3, "r²SCAN": 21.7, "PBEsol": 22.2, "LDA": 21.0}], "agreement": {"margin": 0.2, "all methods": {"on_each_member's_sign": {"agree": 3, "disagree": 0}, "on_each_pair's_order": {"agree": 3, "disagree": 0}}, "r²SCAN against r²SCAN+rVV10": {"on_each_member's_sign": {"agree": 3, "disagree": 0}, "on_each_pair's_order": {"agree": 3, "disagree": 0}, "mean_difference": 0.4, "mean_absolute_difference_as_percent_of_the_mean_size": 1.8, "mean_absolute_difference_in_changes_between_members_as_percent_of_their_mean_size": 0.0}, "PBEsol against r²SCAN+rVV10": {"on_each_member's_sign": {"agree": 3, "disagree": 0}, "on_each_pair's_order": {"agree": 3, "disagree": 0}, "mean_difference": 0.833, "mean_absolute_difference_as_percent_of_the_mean_size": 3.8, "mean_absolute_difference_in_changes_between_members_as_percent_of_their_mean_size": 11.1}, "LDA against r²SCAN+rVV10": {"on_each_member's_sign": {"agree": 3, "disagree": 0}, "on_each_pair's_order": {"agree": 3, "disagree": 0}, "mean_difference": -0.4, "mean_absolute_difference_as_percent_of_the_mean_size": 1.8, "mean_absolute_difference_in_changes_between_members_as_percent_of_their_mean_size": 22.2}}}]}